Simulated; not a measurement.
{"formula": "TiPd", "space_group": "Pmma", "property": "vacancy", "of": {"defect": "Pd vacancy", "charge": 0}, "method": {"name": "r²SCAN supercell, relaxed in a fixed cell", "program": "dft", "known_error": "In 25 pure metals the vacancy's energy was 0.3 eV from the measured one on average and up to 1.1 eV off; no alloy or metallic compound was checked, and of magnetic compounds only two oxides, whose O vacancies were 0.3 and 0.9 eV too high."}, "notes": ["It is in an antiferromagnetic supercell of 64 atoms that repeats every 10.6 Å.", "In the compound the chemical potential of Pd is at most its element's, and wherever it is lower, the vacancy costs less by as much.", "The remaining notes are on the crystal's structure and ground state.", "A real form can lie above another if it is made at high pressure or temperature. DFT can also misrank two forms, as r²SCAN puts rutile above anatase, and hcp Co above bcc.", "r²SCAN can give a metal moments that are too large, or that the real one lacks, and can choose the wrong order."], "caution": "The crystal's structure or ground state is in some doubt; see the notes after the results.", "structure": {"cell": {"a": 4.504, "b": 2.84, "c": 4.856}, "sites": [["Ti", "2e", 0.25, 0, 0.1931], ["Pd", "2f", 0.25, 0.5, 0.6824]], "relaxed_in": "r²SCAN", "starting_structure": "a calculated one from the Materials Project"}, "values": {"formation_energy_with_its_atom_put_in_its_element_eV": 2.6, "the_same_with_no_atom_moved_eV": 2.67, "element_as": "fcc Pd (space group Fm-3m, ferromagnetic in r²SCAN, unlike the real metal; the moments lower it by about 10 meV per atom)", "change_of_net_moment_muB": 0.0}, "ground_state": {"method": "r²SCAN", "program": "dft", "energy_above_hull_meV_per_atom": 6, "magnetic_order": "antiferromagnetic", "kind_of_order_is_decided_in_this_method": false}, "notes_on_the_results": {"notes": ["Relaxing moves the nearest atoms: 8 Ti by 0.04 Å inwards on average; 4 Pd by under 0.01 Å on average.", "A learned potential (PET-OMat) gave DFT its first guess, and found no other low minimum by pushing the atoms around this vacancy.", "The remaining notes are on the crystal's structure and ground state.", "The crystal lies 6 meV per atom above another structure of this formula, one built by analogy in space group P31m.", "The magnetic order is undecided, since the lowest states are too close to rank with confidence."]}, "run_times": {"this_property": ["The learned potential PET-OMat, relaxations of a supercell with a vacancy (63 atoms, 1 defect position): 44 s on 16 vCPUs (AMD EPYC).", "r²SCAN relaxation in a fixed cell, 2 runs (16 k-points, spin-polarised, 4 steps): 94 s (63 atoms) and 1.7 min (64 atoms) on 16 vCPUs (AMD EPYC).", "r²SCAN single point, 3 runs (spin-polarised): from 16 s (8 atoms, 1,512 k-points) to 7.3 min (63 atoms, 189 k-points) on 16 vCPUs (AMD EPYC), summing to 9.0 min.", "r²SCAN single point (8 atoms, 128 k-points, spin-polarised): 10 s on 4 vCPUs (AMD EPYC).", "Together these used 3.5 vCPU-hours.", "Its runs, timed or not, include those on the perfect crystal, but not any shared ones behind its element's energy."]}}